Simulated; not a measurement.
{"material": "amorphous As₄₂Ge₁₈Te₄₀", "nominal_atomic_percent": {"As": 42.0, "Ge": 18.0, "Te": 40.0}, "how_its_cells_were_made": "A learned potential (a NEP) cooled 6 melts of about 100 atoms (starting temperature 1200 K) at 0.7 K/ps, under 0.3 GPa, and another, PET-MAD, annealed them. VASP, in r²SCAN+rVV10 without spin, then relaxed each glass's atoms and volume at 0 K. The melts were cooled under a load, which was chosen to bring six trial glasses near their measured densities. So fast a quench leaves more disorder than a real glass has, and the composition may really crystallise or unmix.", "cell": "Number 3 of 6. One cell's values scatter about the glass's.", "atoms_in_the_cell": {"As": 42, "Ge": 18, "Te": 40}, "structure": {"method": "A learned potential's quench, last relaxed in r²SCAN+rVV10 by our DFT code.", "cubic_cell_side_angstrom": 14.546, "positions_angstrom": {"As": [[2.05, 11.06, 12.61], [13.15, 11.62, 11.91], [13.21, 14.1, 11.54], [4.18, 13.15, 8.35], [12.42, 2.03, 7.97], [0.37, 3.22, 1.89], [2.5, 9.26, 2.85], [3.33, 5.77, 11.65], [5.95, 12.67, 13.67], [8.97, 5.71, 13.72], [3.69, 8.55, 6.48], [5.56, 7.66, 9.55], [7.45, 7.25, 2.78], [8.84, 3.72, 8.12], [11.14, 1.62, 5.88], [1.65, 4.73, 13.2], [9.52, 0.11, 6.99], [10.35, 4.34, 0.73], [0.24, 3.75, 5.66], [7.61, 1.63, 7.62], [3.62, 4.14, 3.46], [6.25, 1.5, 11.47], [10.85, 11.54, 11.01], [4.5, 8.37, 4.14], [3.49, 4.3, 5.97], [0.8, 6.17, 5.52], [11.04, 5.72, 2.63], [4.87, 8.79, 13.34], [13.05, 11.43, 8.35], [5.63, 11.31, 9.2], [9.48, 12.63, 12.77], [2.03, 7.64, 10.63], [2.39, 11.44, 8.6], [9.96, 0.71, 10.88], [2.13, 2.15, 3.26], [0.26, 7.37, 12.33], [11.49, 13.65, 9.79], [6.82, 2.12, 3.06], [3.51, 9.53, 11.34], [7.42, 4.41, 10.07], [5.93, 10.39, 4.06], [12.99, 11.91, 14.41]], "Ge": [[10.55, 2.6, 9.46], [14.11, 0.96, 1.19], [11.55, 5.99, 6.08], [12.83, 7.67, 9.09], [0.49, 12.86, 8.2], [12.99, 4.28, 7.22], [12.63, 14.23, 5.36], [1.47, 13.35, 3.91], [5.54, 5.32, 8.73], [7.78, 0.35, 9.77], [5.8, 9.27, 7.61], [6.43, 2.84, 0.69], [1.06, 9.16, 13.81], [4.09, 11.03, 14.03], [2.9, 10.82, 6.31], [12.78, 3.2, 12.89], [3.17, 1.48, 1.14], [9.76, 7.73, 2.13]], "Te": [[12.69, 5.25, 14.49], [3.74, 1.93, 6.85], [1.7, 5.95, 3.06], [12.47, 8.34, 11.56], [3.51, 11.55, 1.98], [7.48, 10.96, 12.4], [4.24, 13.02, 5.69], [8.03, 1.68, 13.43], [1.56, 14.36, 14.46], [5.96, 5.27, 6.18], [13.08, 3.31, 3.74], [13.13, 7.49, 4.62], [11.73, 11.89, 6.13], [3.06, 7.7, 0.3], [4.52, 14.11, 12.03], [7.84, 6.97, 10.64], [0.87, 14.43, 10.2], [3.92, 3.5, 14.14], [9.08, 0.85, 2.84], [0.55, 0.09, 6.24], [14.43, 5.63, 8.88], [13.74, 9.61, 1.02], [10.71, 9.57, 3.58], [7.73, 9.4, 5.8], [6.88, 9.6, 1.74], [11.9, 1.13, 14.33], [9.74, 8.16, 14.11], [0.54, 2.92, 11.73], [13.29, 13.56, 2.87], [5.31, 0.18, 1.99], [14.44, 9.28, 7.88], [11.19, 4.39, 11.21], [10.46, 11.55, 0.44], [6.8, 5.76, 0.67], [9.53, 5.05, 4.68], [7.91, 12.45, 8.64], [0.84, 10.78, 4.7], [8.66, 13.51, 4.79], [10.5, 7.38, 8.0], [3.38, 4.04, 9.52]]}}, "density": {"method": "The volume that VASP's r²SCAN+rVV10 gave after the learned potential's quench.", "known_error": "It was about 4% under the measured density in 32 chalcogenide glasses and films.", "g_per_cm3": 5.16}, "thermal_conductivity": {"method": "Calculated by the harmonic theory of Allen and Feldman, in r²SCAN+rVV10 without spin, by our plane-wave PAW DFT code. That relaxed the cell's atoms again at its volume, to 0.003 eV/Å, and found its force constants by perturbation theory, at 300 eV and Γ. They were interpolated to 4×4×4 wavevectors, with the long-ranged forces of the Born charges. A mode's diffusivity sums its couplings to the others by the heat flux, and we gave that sum's delta function a Gaussian's standard deviation of 0.37 meV, which is four spacings of the lower half of the modes. The modes have Bose–Einstein statistics, and the structure is frozen at every temperature. Anharmonicity, the long free paths of sound waves, any electrons' heat and a film's interfaces are left out.", "known_error": "It usually reads low, and it failed its check on changes. For about 35 chalcogenide glasses and films at room temperature, it gave a median of about 0.75 of the measured value, and 0.6 to 1.15 for eight in ten. Most bulk selenides read about 0.7, as did Ge₂Sb₂Te₅, the best-measured film, while one laboratory's films and two Te-rich glasses mostly read high. It followed the changes among bulk Ge–Ga–Se glasses, but among like tellurides it did worse than assuming none. Other temperatures are unchecked, and many such glasses soften or crystallise below 600 K.", "at_300_k_w_per_m_k": 0.136, "along_x_y_and_z_at_300_k_w_per_m_k": [0.135, 0.124, 0.148], "by_temperature_w_per_m_k": {"100 K": 0.125, "150 K": 0.131, "200 K": 0.134, "250 K": 0.135, "300 K": 0.136, "400 K": 0.137, "500 K": 0.137, "600 K": 0.137}}, "dielectric_response": {"method": "Perturbation theory in r²SCAN+rVV10 by our DFT code, on one shifted k-point, with the ions' part from the harmonic modes at Γ. One soft mode can dominate that part in a cell.", "known_error": "These weren't checked against measurements, and defect levels in a quenched cell's gap can inflate them. In 99 chalcogenide cells the electronic constant was a median 6% above that of a method in VASP, and the static one 9%. In this cell, the program warned that the k-points may be too few for this response.", "electronic_dielectric_constant": 14.2, "static_dielectric_constant": 21.2, "mean_born_charges_e": {"As": 0.18, "Ge": 1.9, "Te": -1.04}}, "run_times": ["r²SCAN+rVV10 relaxation, perturbation theory with a field and Allen–Feldman sums in our DFT code (100 atoms): 972 s on 16 vCPUs (AMD EPYC)."]}